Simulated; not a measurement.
{"material": "a (100) superlattice of rutile TiO₂ and GeO₂, with 5 and 1 planes of cations in turn, stress-free", "wanted": "its permittivity, soft modes and gap, as a capacitor's dielectric", "series": ["a (100) superlattice of rutile TiO₂ and another oxide, with 5 and 1 planes of cations in turn, stress-free: that oxide changes", "a (hkl) superlattice of rutile TiO₂ and GeO₂, with 5 and 1 planes of cations in turn, stress-free: the layers' plane changes", "a (100) superlattice of rutile TiO₂ and GeO₂, stress-free: the number of planes of each changes"], "method": "Plane-wave PAW DFT in VASP 6.6.1 (a patched build, r10), at 0 K and without spin, in a neutral periodic cell, Ti₁₀Ge₂O₂₄. It has a cutoff of 600 eV, mostly the GW potentials, a correction for Pulay stress, and 18 k-points, moved a quarter of a step off Γ. The learned potential PET-MAD searched for distortions from 34 shaken starts, and PBEsol relaxed its lowest minimum. Each functional relaxed the atoms and the lattice itself, and went on downhill wherever a vibration at Γ was unstable, alone or with a strain, whose stiffness was taken from the learned potential. So only distortions with this cell's period were tried. Force constants are by central differences: along all 105 directions in PBEsol, and along the soft and polar ones (22 in r²SCAN+rVV10 and 22 in the LDA) in the others, with PBEsol's between the rest. Optical permittivities and Born charges are by perturbation theory, which VASP doesn't have for meta-GGAs. So each permittivity that is labelled r²SCAN+rVV10 has that functional's structure and forces, but PBEsol's optical part and Born charges on that structure. For fields of 1 MV/cm, the atoms are relaxed at fixed strain under the field's forces on their zero-field Born charges, with the symmetry that the field leaves. Gaps are on a finer mesh through Γ. A hybrid's is for the r²SCAN+rVV10 structure, as PBEsol's gap there plus the hybrid's change from it on a coarse mesh. The dielectric-dependent hybrid is PBE0 with its share of exact exchange set to 1 over PBEsol's mean optical permittivity there. In r²SCAN+rVV10 the force on an atom of Ge has a numerical ripple as it crosses the real-space grid. That was measured by sliding the whole crystal rigidly, at one k-point, and taken off the force constants, though some of it remains in the structure and in the values in a field. ", "definitions": "Permittivities are relative and at fixed strain, for one domain with classical ions at 0 K, and have no part from moving walls, hopping defects or carriers. a, b and c are the conventional axes of the ideal rutile structure, as this cell deforms them. Where it shears them, values along a, b and c are along the three perpendicular directions that lie nearest to them. A mean is a third of the trace. A numerical range is for every force constant being 0.1 eV/Å² stiffer or softer, and a permittivity is given as over a value where a direction that carries a dipole is too flat to resolve. The permittivity between two fields is the change in electric displacement over the change in field, each applied to the relaxed cell. An axis's soft mode is the lowest transverse vibration that gives at least a tenth of the ions' permittivity along it, or else the one that gives most. Where several give about a tenth, a slight change in the forces can change which that is. A negative frequency is an imaginary one. A polar distortion is one that allows a polarisation which the ions on their ideal sites wouldn't, and may be only a dopant's off-centring. Shifts are from the nearest ideal sites, less the anions' mean shift. Their polarisation has no part from the electrons, and includes that of the atoms that move around a dopant or vacancy, which isn't ferroelectricity. Space groups hold within 0.012 Å, and coordinations are Hoppe's effective ones. A cell's framework is the bonds of the cations on Ti's sites, up to 1.3 times each one's mean length. The cell counts as its phase while it keeps most of the ideal framework's bonds, gains few others, and keeps roughly its shape, so it may be tilted, distorted, or rebuilt around a dopant.", "known_errors": ["Against measurements, where the first method is judged by marks that were set beforehand. In these checks alone, a cell with any polar distortion counts as having a 1/ε of 0, since none of the measured crystals is ferroelectric.", "1/ε of rutile, anatase, SnO₂ and GeO₂ at room temperature, in r²SCAN+rVV10, PBEsol and the LDA: 7 values are off by a mean 27%, 31% and 21%, or with signs −23%, −31% and −19% (mark 20%). That misses.", "1/ε of rutile, titanates and BaZrO₃ under 50 K, in r²SCAN+rVV10, PBEsol and the LDA: 6 values are off by a mean 32%, 49% and 31%, or with signs −27%, −49% and −2.7% (mark 20%). That misses.", "1/ε between undoped oxides or their axes, in r²SCAN+rVV10, PBEsol and the LDA: 20 changes are off by 23%, 24% and 26% of their mean size (mark 50%); the sign is right in 20, 20 and 20 of 20 (mark 80%). That passes. Scored again afterwards, with each polar cell's own permittivity: 20 changes are off by 24%, 26% and 26% of their mean size; the sign is right in 20, 19 and 20 of 20.", "SrTiO₃'s permittivity between ±1 MV/cm at room temperature, from a fit that is probably extrapolated, and which of two directions in rutile a field lowers more, in r²SCAN+rVV10, PBEsol and the LDA: 1 value is off by 39%, 54% and 17%, or with signs 39%, 54% and 17% (mark 30%); the sign is right in 1, 1 and 1 of 1 (mark 100%). That misses.", "Undoped oxides' soft modes at room temperature, in r²SCAN+rVV10, PBEsol and the LDA: 11 values are off by a mean 17%, 27% and 15%, or with signs −14%, −27% and −9% (mark 15%). That misses.", "Undoped oxides' lattice constants at room temperature, in r²SCAN+rVV10, PBEsol and the LDA: 12 values are off by a mean 0.2%, 0.3% and 1.2%, or with signs −0.2%, −0.3% and −1.2% (mark 0.5%). That passes.", "Undoped oxides' optical permittivity, which for the first method is PBEsol's on its structure, in r²SCAN+rVV10, PBEsol and the LDA: 7 values are off by a mean 15%, 16% and 15%, or with signs 15%, 16% and 15% (mark 10%). That misses.", "Undoped oxides' gaps, mostly optical ones, in HSE06, the dielectric-dependent hybrid, r²SCAN+rVV10, PBEsol and the LDA: 18 values are off by a mean 8%, 6%, 29%, 42% and 40%, or with signs −2.6%, 3.0%, −29%, −42% and −40% (mark 10%); 11 changes are off by 38%, 20%, 38%, 48% and 43% of their mean size (mark 50%); the sign is right in 10, 11, 10, 9 and 10 of 11 (mark 80%). That passes.", "No superlattice has a check against measurements.", "Undoped rutile TiO₂ is much too soft here. Its permittivity in r²SCAN+rVV10 is about 270 along a and 440 along c, against a measured 90 and 167 at room temperature, and 115 and 251 at 4 K (Samara and Peercy). So it probably turns polar too readily with strain or dopants. In PBEsol even the stress-free crystal distorts, by its vibration at (½, ½, ¼), which the real one doesn't.", "A ferroelectric cell's permittivity is that of one frozen domain. So a dopant or strain that makes it more polar can lower it here, and yet raise it at room temperature, by bringing the Curie point nearer. No such permittivity has a check against measurements.", "A finer k-mesh moved a soft mode's force constant by up to 0.1 eV/Å² in rutile, anatase and SrTiO₃, which is about 3% of a permittivity of 100, and 30% of one of 1,000. Equivalent axes can differ by as much. Four cases were repeated whole on finer meshes, which moved their gaps by under 1%.", "In the first 63 repeats in Quantum ESPRESSO, with other potentials, PBEsol's 1/ε differed by a median 3%. Soft crystals differed more: KTaO₃'s permittivity was about 330 here and 2,500 there, and BaO's 109 and 75.", "The learned potential slightly favours polar forms. Of the first 135 cells that were searched again from another seed, two ended lower, by 1 and 4 meV per formula unit. "], "static_permittivity_normal_to_the_layers": {"r²SCAN+rVV10": 67.5, "PBEsol": 78.3, "LDA": 62.4}, "static_permittivity_along_a_b_c": {"r²SCAN+rVV10": [67.6, 91.7, 248], "PBEsol": [78.3, 112, 570], "LDA": [62.4, 82.4, 218]}, "mean_static_permittivity": {"r²SCAN+rVV10": 136, "PBEsol": 255, "LDA": 121}, "principal_static_permittivities": {"r²SCAN+rVV10": [60.2, 99.1, 248], "PBEsol": [71.0, 119, 570], "LDA": [57.4, 87.4, 218]}, "optical_permittivity_along_a_b_c": {"PBEsol on the r²SCAN+rVV10 structure": [6.66, 6.73, 8.19], "PBEsol": [6.62, 6.69, 8.19], "LDA": [6.66, 6.74, 8.18]}, "normal to the layers": {"static_permittivity's_numerical_range": {"r²SCAN+rVV10": [66.2, 68.9], "PBEsol": [76.4, 80.3], "LDA": [61.3, 63.6]}, "permittivity_between_fields_of_±1_MV_per_cm": {"r²SCAN+rVV10": 67.5, "PBEsol": 77.8, "LDA": 61.9}, "polarisation_gained_in_each_field_uC_per_cm2": {"r²SCAN+rVV10": [5.89, 5.89], "PBEsol": [6.8, 6.8], "LDA": [5.4, 5.4]}, "energy_stored_in_each_field_J_per_cm3": {"r²SCAN+rVV10": [2.93, 2.93], "PBEsol": [3.38, 3.38], "LDA": [2.69, 2.69]}}, "soft_mode_along_a_b_c_per_cm": {"r²SCAN+rVV10": [153, 153, 82], "PBEsol": [143, 143, 61], "LDA": [210, 171, 86]}, "its_share_of_the_ions'_permittivity": {"r²SCAN+rVV10": [0.13, 0.18, 0.19], "PBEsol": [0.18, 0.51, 0.56], "LDA": [0.75, 0.3, 0.14]}, "the_cell's_lowest_and_highest_optical_vibration_per_cm": {"PBEsol": [60, 798]}, "gap_eV": {"r²SCAN+rVV10": 2.09, "PBEsol": 1.7, "LDA": 1.68, "HSE06": 3.3, "dielectric-dependent hybrid": 2.99}, "dielectric-dependent_hybrid's_share_of_exact_exchange": 0.139, "space_group": {"r²SCAN+rVV10": "P2/m", "PBEsol": "P2/m", "LDA": "P2/m"}, "a_b_c_A": {"r²SCAN+rVV10": [4.564, 4.556, 2.935], "PBEsol": [4.573, 4.568, 2.926], "LDA": [4.534, 4.527, 2.906]}, "angles_deg": {"r²SCAN+rVV10": [90.0, 90.0, 89.8], "PBEsol": [90.0, 90.0, 89.8], "LDA": [90.0, 90.0, 89.8]}, "volume_per_formula_unit_A3": {"r²SCAN+rVV10": 30.51, "PBEsol": 30.56, "LDA": 29.82}, "mean_polar_shift_of_Ti_along_a_b_c_A": {"r²SCAN+rVV10": [0.0, 0.0, 0.0], "PBEsol": [0.0, 0.0, 0.0], "LDA": [0.0, 0.0, 0.0]}, "what_explains_them_in_r²SCAN+rVV10": {"by_element": {"Ti": {"mean_bond_A": 1.951, "shortest_bond_A": 1.922, "coordination": 6.0, "largest_shift_A": 0.06, "mean_PBEsol_born_charge_along_a_b_c_e": [5.68, 5.88, 7.65]}, "Ge": {"mean_bond_A": 1.904, "shortest_bond_A": 1.89, "coordination": 6.0, "largest_shift_A": 0.0, "mean_PBEsol_born_charge_along_a_b_c_e": [6.1, 5.23, 4.47]}, "O": {"largest_shift_A": 0.08, "mean_PBEsol_born_charge_along_a_b_c_e": [-2.87, -2.89, -3.56]}}, "framework's_bonds": {"ideal": 72, "lost": 0, "new": 0}, "valence_edge": {"over_the_mean_potential_at_the_oxygen_cores_eV": 122.86, "elements'_shares": {"O": 0.98}}, "conduction_edge": {"over_the_mean_potential_at_the_oxygen_cores_eV": 124.95, "elements'_shares": {"Ti": 0.89, "O": 0.06, "Ge": 0.05}}}, "changes": {"from": "rutile TiO₂, stress-free", "1000 over the mean static permittivity": {"r²SCAN+rVV10": 4.3, "PBEsol": 1.8, "LDA": 4.2, "methods_agree_on_the_sign": "yes"}, "the gap, in eV": {"r²SCAN+rVV10": -0.12, "PBEsol": -0.17, "LDA": -0.16, "HSE06": -0.1, "dielectric-dependent hybrid": -0.01, "methods_agree_on_the_sign": "too close to tell"}}, "r²SCAN+rVV10_structure": {"cell_A": [[0.007, 4.556, 0.0], [0.0, 0.0, 5.869], [13.691, 0.022, 0.0]], "fractional_positions": {"Ti": "0.9986 0.0000 0.9957; 0.4997 0.2500 0.1650; 0.9986 0.5000 0.9957; 0.4997 0.7500 0.1650; 0.0000 0.0000 0.3333; 0.5003 0.2500 0.5017; 0.0000 0.5000 0.3333; 0.5003 0.7500 0.5017; 0.0014 0.0000 0.6710; 0.0014 0.5000 0.6710", "Ge": "0.5000 0.2500 0.8333; 0.5000 0.7500 0.8333", "O": "0.3065 0.0000 0.0997; 0.7017 0.0000 0.2297; 0.8095 0.2500 0.0612; 0.2006 0.2500 0.2684; 0.3065 0.5000 0.0997; 0.7017 0.5000 0.2297; 0.8095 0.7500 0.0612; 0.2006 0.7500 0.2684; 0.2983 0.0000 0.4370; 0.6935 0.0000 0.5670; 0.7994 0.2500 0.3982; 0.1905 0.2500 0.6055; 0.2983 0.5000 0.4370; 0.6935 0.5000 0.5670; 0.7994 0.7500 0.3982; 0.1905 0.7500 0.6055; 0.3116 0.0000 0.7697; 0.6884 0.0000 0.8970; 0.7978 0.2500 0.7369; 0.2022 0.2500 0.9297; 0.3116 0.5000 0.7697; 0.6884 0.5000 0.8970; 0.7978 0.7500 0.7369; 0.2022 0.7500 0.9297"}}, "run_times": ["a search with the learned potential PET-MAD, 3 runs (24 to 36 atoms): 45 to 105 s each on 16 vCPUs (AMD EPYC).", "PBEsol relaxation in VASP, 2 runs (36 atoms): 789 to 937 s each on 32 vCPUs (AMD EPYC).", "PBEsol forces on displaced atoms in VASP, 4 runs (36 atoms): 1,157 to 2,286 s each on 32 vCPUs (AMD EPYC, Intel Xeon).", "r²SCAN+rVV10 relaxation in VASP (36 atoms): 2,285 s on 32 vCPUs (AMD EPYC).", "PBEsol permittivity and Born charges by perturbation theory in VASP, 2 runs (36 atoms): 2,892 to 3,172 s each on 32 vCPUs (AMD EPYC, Intel Xeon).", "r²SCAN+rVV10 forces on displaced atoms in VASP, 8 runs (36 atoms): 875 to 1,709 s each on 32 vCPUs (AMD EPYC, Intel Xeon).", "r²SCAN+rVV10 forces on a crystal that slides across the grid in VASP, 4 runs (24 to 36 atoms): 154 to 907 s each on 16 vCPUs (AMD EPYC, Intel Xeon).", "r²SCAN+rVV10 relaxation under constant forces in VASP (36 atoms): 1,338 s on 32 vCPUs (Intel Xeon).", "r²SCAN+rVV10 levels on a fine mesh in VASP (36 atoms): 543 s on 32 vCPUs (AMD EPYC).", "PBEsol relaxation under constant forces in VASP (36 atoms): 555 s on 32 vCPUs (AMD EPYC).", "PBEsol levels on a fine mesh in VASP, 2 runs (36 atoms): 329 to 382 s each on 32 vCPUs (AMD EPYC).", "LDA relaxation in VASP (36 atoms): 657 s on 32 vCPUs (Intel Xeon).", "LDA forces on displaced atoms in VASP, 3 runs (36 atoms): 1,313 to 1,544 s each on 32 vCPUs (AMD EPYC).", "LDA permittivity and Born charges by perturbation theory in VASP (36 atoms): 2,730 s on 32 vCPUs (AMD EPYC).", "LDA relaxation under constant forces in VASP (36 atoms): 720 s on 32 vCPUs (AMD EPYC).", "LDA levels on a fine mesh in VASP (36 atoms): 184 s on 32 vCPUs (Intel Xeon).", "HSE06 single point in VASP, 3 runs (24 to 36 atoms): 557 to 1,596 s each on 32 vCPUs (AMD EPYC, Intel Xeon).", "dielectric-dependent hybrid single point in VASP (36 atoms): 1,580 s on 32 vCPUs (AMD EPYC).", "PBEsol relaxation in VASP, 6 runs (24 atoms): 185 to 577 s each on 16 vCPUs (AMD EPYC, Intel Xeon).", "PBEsol forces on displaced atoms in VASP, 9 runs (24 atoms): 512 to 931 s each on 16 vCPUs (AMD EPYC, Intel Xeon).", "r²SCAN+rVV10 relaxation in VASP, 4 runs (24 atoms): 936 to 1,492 s each on 16 vCPUs (AMD EPYC, Intel Xeon).", "PBEsol permittivity and Born charges by perturbation theory in VASP, 2 runs (24 atoms): 937 to 1,226 s each on 16 vCPUs (AMD EPYC).", "r²SCAN+rVV10 forces on displaced atoms in VASP, 4 runs (24 atoms): 676 to 924 s each on 16 vCPUs (AMD EPYC, Intel Xeon).", "LDA relaxation in VASP, 2 runs (24 atoms): 311 to 877 s each on 16 vCPUs (AMD EPYC).", "LDA forces on displaced atoms in VASP, 2 runs (24 atoms): 286 to 407 s each on 16 vCPUs (AMD EPYC, Intel Xeon).", "PBEsol levels on a fine mesh in VASP, 2 runs (24 atoms): 126 to 295 s each on 16 vCPUs (AMD EPYC, Intel Xeon)."]}